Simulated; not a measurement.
{"formula": "Li3TaO4", "space_group": "Pmn2_1", "property": "Bader charges", "method": {"name": "r²SCAN, with Bader's analysis of the density", "program": "our DFT code", "known_error": "In our tests on over 100 crystals, our DFT code's and VASP's mean charges of an element differed by 0.01 e in the median, and by about 0.3 e at most, in perchlorates, where our DFT code's match a calculation with all the electrons."}, "notes": ["A Bader charge is not an oxidation state: in a salt it's usually smaller, and in an alloy it also counts how the atoms share the space.", "Our own script averages the atoms' charges, and gives any maximum of the density on a bond between two like atoms of a non-metal or metalloid to those atoms.", "The values leave out spin–orbit coupling.", "The remaining notes are on the crystal's structure and ground state.", "In a wide-gap oxide of Ti, V, Nb, Ta, Mo or W, the gap in r²SCAN is typically 0 to 15% below the measured edge of absorption, by our tests."], "caution": "The crystal's structure or ground state is in some doubt; see the notes after the results.", "values": {"mean_charges_e": {"Li": 0.9, "Ta": 2.8, "O": -1.37}, "mean_basin_volumes_Å3": {"Li": 3.0, "Ta": 11.4, "O": 17.2}}, "structure": {"cell": {"a": 6.51, "b": 5.605, "c": 4.895}, "sites": [["Li", "2a", 0, 0.187, 0], ["Li", "4b", 0.2456, 0.3397, 0.4984], ["Ta", "2a", 0, 0.8366, 0.5053], ["O", "2a", 0, 0.1542, 0.3977], ["O", "2a", 0, 0.8344, 0.8848], ["O", "4b", 0.2355, 0.6758, 0.3968]], "relaxed_in": "r²SCAN", "starting_structure": "a calculated one from the Alexandria database"}, "ground_state": {"method": "r²SCAN", "program": "our DFT code", "energy_above_hull_meV_per_atom": 42, "magnetic_order": "none"}, "notes_on_the_results": {"notes": ["The remaining notes are on the crystal's structure and ground state.", "The crystal lies 42 meV per atom above another structure of this formula, a measured one (COD 2202041) in space group C2/c."]}, "run_times": {"this_property": ["Our DFT code, r²SCAN single point with Bader charges (16 atoms, 240 k-points): 17 s on 4 vCPUs (AMD EPYC)."]}}